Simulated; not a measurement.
{"formula": "ThRh2Si2", "space_group": "I4/mmm", "property": "Raman spectrum", "method": {"name": "harmonic modes at Γ, from force constants by perturbation theory in r²SCAN", "program": "The DFT code, with our own scripts for the modes and their symmetries", "known_error": "In our tests on 8 metals, half of 23 measured Raman lines were met within 2.1%, but three were 13 to 15% off."}, "notes": ["Only a few kinds of bond are examined in naming a mode's motion, so it may also stretch others.", "The lines' areas aren't calculated.", "The k-points can move a metal's low modes far: in our tests a denser mesh raised one by half in one metal, and made a large imaginary one real in another.", "The vibrations are calculated without spin–orbit coupling, which can shift them with such heavy atoms."], "caution": "Some of these results are doubtful; see the notes after them.", "structure": {"cell": {"a": 4.107, "c": 10.109}, "sites": [["Th", "2a", 0, 0, 0], ["Rh", "4d", 0, 0.5, 0.25], ["Si", "4e", 0, 0, 0.3779]], "relaxed_in": "r²SCAN", "starting_structure": "a calculated one from the Materials Project"}, "values": {"lines_allowed_by_symmetry": 4, "strongest_line_cm-1": null, "strongest_line_percent_of_area": null, "strongest_line_efficiency_1e-9_per_cm_per_sr": null, "total_efficiency_1e-9_per_cm_per_sr": null, "lines": [{"frequency_cm-1": 148, "symmetry": "B1g", "kinetic_energy_and_motion": "Rh 100%"}, {"frequency_cm-1": 204, "symmetry": "Eg", "kinetic_energy_and_motion": "Rh 88%"}, {"frequency_cm-1": 334, "symmetry": "Eg", "kinetic_energy_and_motion": "Si 88%; stretches Rh–Si"}, {"frequency_cm-1": 399, "symmetry": "A1g", "kinetic_energy_and_motion": "Si 100%; stretches Si–Si and Rh–Si"}], "optical_modes_by_where_symmetry_allows_them": {"Raman": "A1g + B1g + 2Eg", "infrared": "2A2u + 2Eu"}}, "ground_state": {"method": "r²SCAN", "program": "dft", "energy_above_hull_meV_per_atom": 0, "magnetic_order": "none"}, "notes_on_the_results": {"notes": ["In r²SCAN the crystal has no gap, so any laser would be in resonance.", "A separate calculation of its harmonic spectrum, by frozen waves, found no imaginary mode at its own wavevectors."]}, "run_times": {"this_property": ["r²SCAN DFPT Γ-point phonons with their ground state (5 atoms, 1,125 k-points): 89 s on 16 vCPUs (AMD EPYC)."]}}